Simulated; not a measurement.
{"formula": "Sr2CoReO6", "space_group": "P2_1/c", "property": "magnetic ground state among collinear orders", "method": {"name": "r²SCAN+U (U = 2.3 eV on Co)", "program": "dft", "known_error": "On oxides and halides with a U in our tests, it told rightly whether a magnet has a net moment or is an antiferromagnet in 158 of 184, missed measured ordered moments by 0.3 μB on average, and gave an order to 10 of 11 that really have none. Its competing phases and elements may have used one too. Put on one zero, their energies agreed within 0.13 meV per atom in nine of ten, but about one magnetic run in fifty ended in another state."}, "notes": ["The moments are spins alone, and a site's is that within a sphere whose radius is about 0.4 of its atom's shortest bond. That holds only a third to three quarters of a 4d or 5d ion's spin.", "The values with spin–orbit coupling rest on a further run, with no atom moved and the spins started along c. All the others leave it out.", "The ground state's two gaps alone don't show whether spin–orbit coupling has inverted the bands.", "The magnetic orders were compared without spin–orbit coupling, which is strong on Re, and can change which is lowest."], "caution": "Some of these results are doubtful; see the notes after them.", "values": {"magnetic_order": "ferrimagnetic", "kind_of_order_is_decided_in_this_method": true, "net_moment_μB_per_formula_unit": 2.0, "magnetisation_T": 0.19, "site_moments_μB": {"Co": 2.58, "Re": -0.4}, "with_spin_orbit": {"sizes_of_spin_moments_μB": {"Co": 2.58, "Re": 0.37}, "net_spin_moment_μB_per_formula_unit": 2.06}, "without_it_on_the_same_k_points": {"sizes_of_spin_moments_μB": {"Co": 2.58, "Re": 0.4}, "net_spin_moment_μB_per_formula_unit": 2.0}, "list_of_orders": [{"order": "parallel spins on Co with Re opposed", "energy_meV_per_magnetic_atom": 0}, {"order": "spins opposed in 1/4 of the Co–Co pairs at 5.58 Å and half at 5.61 Å", "energy_meV_per_magnetic_atom": 10.0}, {"order": "spins opposed in half of the Co–Co pairs at 5.58 Å and all at 5.61 Å", "energy_meV_per_magnetic_atom": 19.3}, {"order": "spins opposed in half of the Co–Co pairs at 5.58 Å and half at 5.61 Å", "energy_meV_per_magnetic_atom": 23}]}, "structure": {"cell": {"a": 5.581, "b": 5.583, "c": 9.678, "beta": 124.88}, "sites": [["Sr", "4e", 0.2535, 0.0179, 0.7504], ["Co", "2a", 0, 0, 0], ["Re", "2d", 0.5, 0, 0.5], ["O", "4e", 0.2118, 0.0056, 0.2603], ["O", "4e", 0.2608, 0.7129, 0.0218], ["O", "4e", 0.3105, 0.2316, 0.0257]], "relaxed_in": "r²SCAN+U (U = 2.3 eV on Co)", "starting_structure": "a calculated one from the Materials Project"}, "ground_state": {"method": "r²SCAN+U", "program": "dft", "energy_above_hull_meV_per_atom": 0}, "notes_on_the_results": {"notes": ["By their coarse meshes of k-points, the list's energies can be several meV off.", "The lowest calculated mixture of competing phases rests on the fitted energy of Co, with which that metal's compounds are usually off by 0.1 eV for each of its atoms, and seldom by over 0.3. Alloys and other metal-rich compounds of Co are left out in r²SCAN+U, and one of them might lower the mixture.", "The pairs that O bridges at over 140° are Co–O–Re at 3.95 Å (163 to 165°) and 3.97 Å (164°), all opposed.", "This is the lowest state found from 14 collinear starts. The list's distances and energies, per Co, are from rougher runs with fewer k-points, on the structure relaxed from parallel spins. With the two compared states relaxed and with the full k-points, the best other state of short period whose large spins aren't parallel lies 12.4 meV per Co higher. An order that turns over less often, as with two layers up and two down, lies closer to parallel spins, at +6.4 meV per Co with the full k-points, but isn't counted as the best other state. The list leaves out further states, from +26 up.", "The electrons with a U may settle in several states, and this is the lowest that a search found in this cell.", "The crystal has moments on Re, which has no U, and in our tests on such compounds so narrow a gap in r²SCAN+U was typically a seventh of HSE06's."]}}